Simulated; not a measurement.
{"formula": "MgHf2Au2", "space_group": "P4/mbm", "property": "relaxed structure and formation energy", "method": {"name": "r²SCAN", "program": "our DFT code", "known_error": "On alloys and other crystals with few anions or none in our tests, it missed measured formation enthalpies by 0.05 eV per atom and volumes by 1.5% on average. Its competing phases and elements may have used any of our builds. Put on one zero, their energies agreed within 0.13 meV per atom in nine of ten, but about one magnetic run in fifty ended in another state."}, "notes": ["A learned potential took the relaxation's first steps, and DFT finished it. No distortion of lower symmetry was looked for, except any that an order of spins or orbitals brings, so the crystal may be unstable against one.", "The values with spin–orbit coupling rest on a further run, with no atom moved. All the others leave it out. In our tests on six compounds, our DFT code and VASP differed by 0.01 eV per atom on average in the coupling's effect on the formation energy.", "The hull is built from a list of measured and predicted phases of these elements, in the same method. Most of those were relaxed by a learned potential and then loosely by DFT, which in a few left the potential's cell as it was.", "In our tests the cohesive energies of 22 transition metals missed by 0.4 eV per atom on average, and a compound carries its elements' errors in proportion.", "The states at the Fermi level are averaged over about 0.1 eV.", "The formation energy is relative to hcp Mg, hcp Hf and fcc Au.", "Our list of phases has no other structure of this formula, so none was compared."], "structure": {"cell": {"a": 7.511, "c": 3.551}, "sites": [["Mg", "2a", 0, 0, 0], ["Hf", "4h", 0.1683, 0.6683, 0.5], ["Au", "4g", 0.3673, 0.8673, 0]], "relaxed_in": "r²SCAN", "before_relaxation": {"source": "a calculated one from the Alexandria database", "space_group": "P4/mbm", "cell": {"a": 7.561, "c": 3.562}, "sites": [["Mg", "2a", 0, 0, 0], ["Hf", "4h", 0.1678, 0.6678, 0.5], ["Au", "4g", 0.3668, 0.8668, 0]]}}, "values": {"formation_energy_eV_per_atom": -0.467, "energy_above_hull_meV_per_atom": 59, "cohesive_energy_eV_per_atom": 4.72, "band_gap_eV": 0.0, "states_at_fermi_level_per_eV_per_atom": 0.51, "unenhanced_sommerfeld_coefficient_mJ_per_K2_per_mol_of_atoms": 1.21, "density_g_per_cm3": 12.85, "volume_Å3_per_atom": 20.03, "magnetic_order": "none", "formation_energy_with_spin_orbit_eV_per_atom": -0.514, "band_gap_with_spin_orbit_eV": 0.0, "states_at_fermi_level_with_spin_orbit_per_eV_per_atom": 0.52, "dimensions_of_bonding": 3, "is_polar": false, "nearest_neighbours_Å": {"Hf–Au": 2.76, "Mg–Au": 2.93}, "neighbours": {"Mg": "4 Au at 2.93 Å, 8 Hf at 3.31 Å and 2 Mg at 3.55 Å", "Hf": "6 Au (2 at 2.76 and 4 at 2.89 Å), 4 Mg at 3.31 Å and 3 Hf (2 at 3.55 and 1 at 3.58 Å)", "Au": "6 Hf (2 at 2.76 and 4 at 2.89 Å), 1 Au at 2.82 Å and 2 Mg at 2.93 Å"}, "lowest_mixture_of_other_formulas": [{"formula": "Hf2Au", "space_group": "I4/mmm", "share_of_atoms": 0.36, "formation_energy_eV_per_atom": -0.461, "structure_is_from": "the Materials Project"}, {"formula": "HfAu", "space_group": "P4/nmm", "share_of_atoms": 0.32, "formation_energy_eV_per_atom": -0.584, "structure_is_from": "the Materials Project"}, {"formula": "Mg5Au3", "space_group": "I4/mcm", "share_of_atoms": 0.32, "formation_energy_eV_per_atom": -0.542, "structure_is_from": "Alexandria"}], "energy_above_that_mixture_meV_per_atom": 59}, "notes_on_the_results": {"notes": ["No lower state came from starting with parallel or opposed spins."]}, "run_times": {"relaxation_and_ground_state": ["The learned potential PET-MAD, first guess at the structure, which DFT may not use (10 atoms): 15 s on 4 vCPUs (AMD EPYC).", "Our DFT code, r²SCAN single point, 9 runs (10 atoms): from 20 s (192 k-points, light settings) to 68 s (160 k-points, spin-polarised, light settings) on 4 vCPUs (Intel Xeon), summing to 5.3 min.", "Our DFT code, r²SCAN single point, 3 runs (20 atoms, 96 k-points, spin-polarised, light settings): 25 to 34 s each on 16 vCPUs (Intel Xeon), summing to 86 s.", "Our DFT code, r²SCAN relaxation (10 atoms, 192 k-points, 6 steps): 66 s on 4 vCPUs (Intel Xeon).", "Our DFT code, r²SCAN single point with band energies (10 atoms, 216 k-points, bands at 138 k-points): 21 s on 16 vCPUs (Intel Xeon).", "Our DFT code, r²SCAN single point with density of states (10 atoms, 108 k-points, 864-point k-mesh for the density of states): 20 s on 4 vCPUs (AMD EPYC).", "Our DFT code, r²SCAN+SOC single point with density of states (10 atoms, 108 k-points, 864-point k-mesh for the density of states): 15 s on 16 vCPUs (AMD EPYC).", "Together these used 60 vCPU-minutes."]}}